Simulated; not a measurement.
{"step": "star-C4* → CCC* + C*", "abbreviations": {"star-C4": "three bare carbon atoms around a fourth, C4"}, "face": "Rh(211)", "about": "Part of a survey of atoms and small clusters of C, B, Si and P, some with N or O, which a precursor or co-reactant might leave in the thermal atomic layer deposition of Rh on itself. The slab was cut from the crystal at rev-vdW-DF2's lattice (a = 3.811 Å), and is 8.4 Å thick, with its lowest 50% of atoms held. It has (111) terraces three atoms wide, between (100) steps. In rev-vdW-DF2's tests of this slab with Cl, CO and an adatom, a finer k-mesh than the energies' moved an energy of adsorption by up to 0.02 eV (1.3%), a wider cell (where the site was the same) by 0.006 eV (0.4%), and more held layers by 0.03 eV (1.7%), where the percentages are of those energies' mean size. The clean slab has no moment in rev-vdW-DF2, but r²SCAN+rVV10 has a magnetic state that is 2 meV an atom lower, which isn't used.", "method": "Plane-wave PAW DFT in our DFT code. rev-vdW-DF2 made the structures and vibrations, from starts that learned potentials proposed, and r²SCAN+rVV10, optB88-vdW and RPBE are single points on those structures. optB88-vdW is close kin to rev-vdW-DF2, so their agreement shows little, and RPBE has no dispersion, so it binds large fragments too weakly. A star marks what is adsorbed. Each fragment is alone in its cell on a clean face, where a film that grows is crowded and rough. Energies are electronic, with no zero-point energy unless they say so. The slab is Rh72, with its lowest 36 atoms held, in a cell of 1.07 nm² by 22.5 Å, with a dipole correction. Its k-mesh is 2×2 shifted for structures and 3×3 for energies, which are extrapolated from a Gaussian smearing of 0.2 eV. Each energy had a search for lower electronic states. rev-vdW-DF2's also tested for a magnet, and the other methods have spin only where it found one. Wavenumbers are with the slab held still, so by the reduced mass the stretch of a bond to one of its atoms is too low, by up to about half where that atom is much the lighter. Reactants and products are each at their lowest found, and apart, from runs that aren't among those timed here. Atoms count as bonded within 1.22 times the sum of their covalent radii plus 0.1 Å, and hollows of different stacking aren't told apart.", "search": "The learned potential PET-MAD began 18 scans and 40 guesses with the bonds half made, and refined the lowest, which it also tried at 24 other places. Another learned potential climbed from 32 copies of the lowest tops. DFT tried 2 of the lowest paths, and a lower one may exist. Moves between sites and conformers are taken to be faster than the step. One calculator jumped between all these structures, which is the likely cause of any warning on its trajectory's energy.", "known_errors": ["Against 15 barriers of small molecules on Ru, Rh, Ir and NiAl, derived from measurements (three are those of functionals that match molecular beams, one of them RPBE), the mean absolute error was 0.41 eV (46% of the mean size) in rev-vdW-DF2, 0.50 (55%) in r²SCAN+rVV10, 0.35 (39%) in optB88-vdW and 0.16 (18%) in RPBE. On average rev-vdW-DF2 put the 7 from the gas 0.56 eV (77%) too low, the 5 splittings on the surface 0.29 eV (31%) too low and the 3 recombinations 0.28 eV (22%) too high. In rev-vdW-DF2, 29 differences between them of over 0.2 eV (0.87 on average) were 58% off, and 86% had the right sign. So rev-vdW-DF2 missed our pass mark (0.2 eV and 25%, with differences under 50% off and 85% right in sign). RPBE met it. Trends between faces are barely tested. No measured case had a halogen, a precursor or a large ligand, or was on Mo or a silicide.", "No measured case had B, Si, P, a bare cluster or a C–C scission, and the error in an energy of formation grows with each atom.", "A random 162 steps were searched again on PET-MAD alone, about three times as hard and from another seed. In rev-vdW-DF2 its top was over 0.1 eV lower (about 14% of a typical barrier) in 24, and that much higher in 11. Only 10 of the lower ones were converged saddles that lead to the products, and those were at most 0.5 eV lower.", "As a test of the program alone, VASP made r²SCAN+rVV10 single points on the same structures for 1099 steps of smaller fragments without spin. Its barriers differed from our DFT code's by a mean 0.004 eV (0.6% of their mean size), and by at most 0.03."], "outcome": "The top is a saddle that was converged on DFT's forces, with a negative curvature along its mode. DFT relaxations from its two sides gave the structures before and after it. Those could stop at 0.05 eV/Å, so either may be a shelf and no true minimum.", "top_above_the_reactants_eV": {"rev-vdW-DF2": 0.41, "r²SCAN+rVV10": 0.41, "optB88-vdW": 0.49, "RPBE": 0.45, "range": "0.08 eV, 18% of their mean size (0.08 eV without RPBE)"}, "reaction_energy_eV": {"rev-vdW-DF2": -1.23, "r²SCAN+rVV10": -1.38, "optB88-vdW": -1.17, "RPBE": -1.18, "range": "0.21 eV, 17% of their mean size (0.21 eV without RPBE)", "signs": "agree"}, "rates": {"about": "By transition-state theory, at kT/h over the highest in free energy of the top and the two sides, with no tunnelling, diffusion or count of equivalent paths. Where two fragments meet, a constant is per site, and is to be multiplied by both coverages. The adsorbate's atoms vibrate harmonically on a rigid slab, with imaginary modes and those under 50 cm⁻¹ raised to that, which understates the entropy of what is loosely bound.", "°C": [200, 300, 400], "forward": {"rev-vdW-DF2_zero_point_change_to_the_top_eV": -0.06, "rev-vdW-DF2_prefactor_over_the_top_at_300_°C_per_s": "9.9e+12", "log10_rate_constant_per_s": {"rev-vdW-DF2": [9.2, 9.9, 10.4], "r²SCAN+rVV10": [9.3, 10.0, 10.5], "optB88-vdW": [8.4, 9.2, 9.9], "RPBE": [8.8, 9.6, 10.1], "range": [0.9, 0.8, 0.6], "range_without_RPBE": [0.9, 0.8, 0.6]}}, "backward": {"rev-vdW-DF2_zero_point_change_to_the_top_eV": -0.03, "rev-vdW-DF2_prefactor_over_the_top_at_300_°C_per_s": "7.2e+12", "log10_rate_constant_per_s": {"rev-vdW-DF2": [-4.3, -1.2, 0.9], "r²SCAN+rVV10": [-5.8, -2.5, -0.2], "optB88-vdW": [-4.5, -1.5, 0.7], "RPBE": [-4.2, -1.2, 0.9], "range": [1.6, 1.3, 1.1], "range_without_RPBE": [1.5, 1.3, 1.1]}}}, "in_rev-vdW-DF2": {"apart": {"star-C4*": "C to 4 Rh; C to 2 Rh (×2); C to 3 Rh", "C*": "C to 5 Rh", "CCC*": "C to 3 Rh (×2); C to 2 Rh"}, "along_the_path": {"before": {"eV_against_the_top_on_the_structures_mesh": -0.37, "parting_C1–C2_Å": 1.5, "bonded": "C to 4 Rh (×2); C to 2 Rh; C to 3 Rh"}, "top": {"eV_against_the_top_on_the_structures_mesh": 0.0, "parting_C1–C2_Å": 1.85, "bonded": "C to 4 Rh (×2); C to 2 Rh; C to 3 Rh"}, "after": {"eV_against_the_top_on_the_structures_mesh": -1.03, "parting_C1–C2_Å": 2.71, "bonded": "C to 5 Rh; C to 2 Rh; C to 3 Rh (×2)"}}, "at_the_top": {"bonds_to_the_slab_Å": {"C1–Rh(s)": [1.97, 2.0, 2.04, 2.15], "C2–Rh(s)": [2.12, 2.31], "C3–Rh(s)": [1.97, 2.08, 2.17, 2.41], "C4–Rh(s)": [1.94, 1.96, 2.21]}, "own_bonds_Å": {"C1–C2": 1.85, "C2–C3": 1.43, "C2–C4": 1.44}, "bader_charge_e": -1.14, "bader_charges_e": {"C1": -0.41, "C2": -0.13, "C3": -0.33, "C4": -0.27}, "work_function_eV": {"clean": 5.15, "with_it": 5.25}, "d_band_centre_of_the_bonded_atoms_when_clean_eV": -1.77, "largest_move_of_a_slab_atom_Å": 0.24, "wavenumbers_cm-1": "389i 278 301 330 351 448 472 506 541 583 990 1135", "structure_Å": "C1 0.00 0.00 -0.08; C2 1.69 -0.35 0.60; C3 2.24 -1.62 0.26; C4 2.41 0.86 0.32; Rh(s) -0.48 1.57 -1.28; Rh(s) 1.61 -0.10 -1.50; Rh(s) -1.96 -0.16 0.10; Rh(s) 0.10 -1.98 0.21; Rh(s) 3.66 -1.81 -1.25; Rh(s) 2.25 -3.59 0.09; Rh(s) 1.94 2.52 -0.58; Rh(s) 4.13 0.76 -0.62"}}, "run_times": ["a search for a fragment's poses with the learned potential PET-MAD (76 atoms): 322 s on 16 vCPUs (AMD EPYC).", "a search for a step's saddles with the learned potential PET-MAD (76 atoms): 465 s on 16 vCPUs (AMD EPYC).", "rev-vdW-DF2 search for a saddle and its ends in our DFT code, with the learned potential PET-MAD choosing the steps (76 atoms): 657 s on 16 vCPUs (AMD EPYC).", "rev-vdW-DF2 relaxation of a slab in our DFT code (72 atoms): 34 s on 16 vCPUs (AMD EPYC).", "rev-vdW-DF2 single point on a slab in our DFT code, with a search for lower electronic states, 3 runs (72 to 76 atoms): 15 to 478 s each on 16 vCPUs (AMD EPYC, Intel Xeon).", "r²SCAN+rVV10 single point on a slab in our DFT code, with a search for lower electronic states, 2 runs (72 to 76 atoms): 139 to 456 s each on 16 vCPUs (AMD EPYC, Intel Xeon).", "optB88-vdW single point on a slab in our DFT code, with a search for lower electronic states, 2 runs (72 to 76 atoms): 33 to 73 s each on 16 vCPUs (AMD EPYC).", "RPBE single point on a slab in our DFT code, with a search for lower electronic states, 2 runs (72 to 76 atoms): 38 to 71 s each on 16 vCPUs (AMD EPYC, Intel Xeon).", "searches for saddles and their ends with a learned potential, and not DFT (76 atoms): 20 s on one shared H100.", "rev-vdW-DF2 force constants of an adsorbate by finite differences in our DFT code (76 atoms): 587 s on 16 vCPUs (Intel Xeon)."]}